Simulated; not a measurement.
{"material": "P4/mmm CoPt(101) on Pmmn Cu₃Sn(100)", "family": "joints between two conductors", "design": {"substrate": "Cu3Sn", "film": "CoPt", "fit": 1}, "method": "One abrupt interface between two stoichiometric slabs in vacuum, at 0 K, with the film strained to the substrate. Indices are on the axes of each space group's standard setting. Each crystal was relaxed beforehand in r²SCAN+rVV10 in VASP. The learned potential PET-MAD ranked its faces and endings, and with D3 chose the arrangement, and but for magnetic metals and some other magnets set the film's thinning and inner displacements and each slab's far face, which DFT holds as they are. r²SCAN+rVV10 in our DFT code (PAW, 480 eV, dipole correction) relaxed up to 6 Å on each side of the interface, and the same atoms of each slab alone, for up to three pairs of endings. The values are those of the pair with the highest work of separation less the cost of its two cuts, which is the potential's less what the bare slabs gain in DFT.", "check_against_measurements": {"summary": "The works were compared with published values for 30 pairs. The 6 pairs of solid elements, whose values rest on estimated surface energies, were 0.27 J/m² off (root mean square), but the 24 of a metal on a carbide, nitride or boride, mostly measured as liquid drops and then raised by 28% (the median by which the solid metals' calculated surface energies exceed their liquids' measured surface tensions), were 1.3 J/m² too high on average, and their differences hardly beat predicting none (1.15 against 1.26 J/m²). The work functions of 41 faces, nearly all of elements, were 0.31 eV off, and 0.11 eV too low on average. Works between other compounds, and the distance, are unchecked. About a fifth of the library was added after this comparison: most of its magnets, ordered alloys and semimetals, every crystal of over 24 atoms, and those with Pr, Nd or a noble gas.", "properties": {"work of separation": {"bar": "missed, with an error in a change of 1.18 J/m², against a bar of 0.45 and 1.44 for predicting no change", "least_change_taken_as_resolved": "1.45 J/m²"}, "contact potential": {"bar": "missed, with an error in a change of 0.41 eV, against a bar of 0.30 and 0.82 for predicting no change", "least_change_taken_as_resolved": "0.45 eV"}}}, "warnings": ["Nothing tests how far the two crystals would react in time, or whether this interface could be grown. Other faces, endings or oxygen contents can give very different values."], "substrate": {"formula": "Cu3Sn", "space_group": "Pmmn", "lattice_lengths_A": [4.282, 5.459, 4.757], "face": "(100)", "cells_in_the_ending": 1, "outer_planes_before_relaxing": "Cu₃Sn, Cu₃Sn at 2.1 Å", "on_the_relaxed_bare_face": "each element's outermost atom lies at a depth of 0.0 Å for Sn and 0.3 Å for Cu", "bare_work_function_eV": 4.75}, "film": {"formula": "CoPt", "space_group": "P4/mmm", "lattice_lengths_A": [2.672, 2.672, 3.711], "face": "(101)", "cells_in_the_ending": 1, "outer_planes_before_relaxing": "CoPt, CoPt at 2.2 Å", "on_the_relaxed_bare_face": "each element's outermost atom lies at a depth of 0.0 Å for Pt and 0.1 Å for Co", "note": "The lattice lengths are the unstrained crystal's, and the bare levels the strained film's.", "bare_work_function_eV": 5.0}, "fit": "2 cells of CoPt(101) on 1 of Cu₃Sn(100), with [10-1] along [001], in 26.0 Å² and 48 atoms; the film is strained by +4.0% and +2.2% in the plane and −3.4% along its normal", "values": {"work_of_separation_J_per_m2": 3.4, "shortest_distance_across_A": 2.61, "contact_potential_eV": 0.25}, "standard_errors": {}, "definitions": {"work_of_separation_J_per_m2": "The energy to part the interface into two relaxed slabs, with the film still strained.", "shortest_distance_across_A": "The shortest distance between an atom of the substrate and one of the film.", "contact_potential_eV": "The film's work function less the substrate's, on the bare faces that join."}, "search": ["the learned potential PET-MAD, with D3's dispersion, relaxed 32 placings, and has a work of separation of 4.17 J/m² for this one", "Cu₃Sn ends, before relaxing and in one cell of its face, in Cu₃Sn, Cu₃Sn at 2.1 Å", "CoPt ends, before relaxing and in one cell of its face, in CoPt, CoPt at 2.2 Å", "CoPt's (101) is (111) on the fcc-like axes that are often used for it", "the potential has no spin, and was given Ni in place of Co", "in the search, ferromagnetic CoPt kept its bulk's structure throughout"], "other_endings": [], "bonding": "shortest distance across 2.61 Å (Co–Cu, the film's atom first); contacts within 1.17 times their covalent radii and 0.7 Å of both atoms' shortest: Co–Cu 15.4 per nm² at 2.61–2.66 Å, Pt–Cu 19.3 per nm² at 2.61–2.65 Å, Pt–Sn 3.9 per nm² at 2.66 Å, Co–Sn 7.7 per nm² at 2.70–2.71 Å", "structure": {"cell_A": [[4.757, 0.0, 0.0], [0.0, 5.459, 0.0], [0.0, 0.0, 38.4]], "symbols": "Cu Cu Cu Sn Cu Cu Cu Sn Cu Cu Cu Sn Cu Cu Cu Sn Cu Cu Cu Sn Cu Cu Cu Sn Co Pt Co Pt Co Pt Co Pt Co Pt Co Pt Co Pt Co Pt Co Pt Co Pt Co Pt Co Pt", "substrate_atoms": 24, "positions_from_the_learned_potential_A": [[3.82, 0.0, 7.82], [1.63, 1.41, 7.82], [1.63, 4.05, 7.82], [3.99, 2.73, 7.49], [0.87, 2.73, 9.89], [3.15, 1.42, 9.88], [3.16, 4.04, 9.88], [0.78, 0.0, 9.89], [3.8, 5.46, 11.99], [1.64, 1.39, 12.01], [1.64, 4.07, 12.01], [4.01, 2.73, 12.05], [0.97, 2.73, 14.14], [3.12, 1.33, 14.14], [3.12, 4.13, 14.14], [0.75, 5.46, 14.13], [3.8, 5.45, 16.28], [1.64, 1.39, 16.25], [1.63, 4.06, 16.25], [4.01, 2.73, 16.24], [0.87, 2.73, 18.4], [3.1, 1.42, 18.36], [3.11, 4.04, 18.36], [0.8, 5.46, 18.36], [2.92, 1.36, 30.91], [0.55, 2.72, 30.91], [4.55, 1.36, 28.82], [2.17, 2.72, 28.82], [1.42, 1.36, 26.73], [3.79, 2.72, 26.73], [3.04, 1.36, 24.63], [0.66, 2.72, 24.63], [4.66, 1.36, 22.54], [2.28, 2.72, 22.54], [1.53, 1.36, 20.44], [3.91, 2.72, 20.44], [2.92, 4.09, 30.91], [0.55, 5.45, 30.91], [4.55, 4.09, 28.82], [2.17, 5.45, 28.82], [1.42, 4.09, 26.73], [3.79, 5.45, 26.73], [3.04, 4.09, 24.63], [0.66, 5.45, 24.63], [4.66, 4.09, 22.54], [2.28, 5.45, 22.54], [1.53, 4.09, 20.44], [3.91, 5.45, 20.44]], "relaxed_positions_A": [[3.82, 0.0, 7.82], [1.63, 1.41, 7.82], [1.63, 4.05, 7.82], [3.99, 2.73, 7.49], [0.87, 2.73, 9.89], [3.15, 1.42, 9.88], [3.16, 4.04, 9.88], [0.78, 0.0, 9.89], [3.8, 5.46, 11.99], [1.64, 1.39, 12.01], [1.64, 4.07, 12.01], [4.01, 2.73, 12.05], [0.96, 2.73, 14.14], [3.1, 1.33, 14.14], [3.1, 4.13, 14.14], [0.73, 5.46, 14.12], [3.79, 5.46, 16.27], [1.62, 1.39, 16.25], [1.62, 4.07, 16.25], [3.98, 2.73, 16.24], [0.85, 2.73, 18.39], [3.07, 1.41, 18.38], [3.07, 4.05, 18.38], [0.77, 5.46, 18.37], [2.96, 1.38, 31.03], [0.58, 2.74, 31.03], [4.58, 1.38, 28.93], [2.2, 2.74, 28.93], [1.45, 1.38, 26.84], [3.83, 2.74, 26.84], [3.05, 1.37, 24.72], [0.67, 2.73, 24.7], [4.68, 1.35, 22.57], [2.34, 2.72, 22.6], [1.52, 1.4, 20.54], [3.98, 2.72, 20.44], [2.96, 4.11, 31.03], [0.58, 5.47, 31.03], [4.58, 4.11, 28.93], [2.2, 5.47, 28.93], [1.45, 4.11, 26.84], [3.83, 5.47, 26.84], [3.05, 4.08, 24.72], [0.67, 5.46, 24.72], [4.68, 4.1, 22.57], [2.31, 5.45, 22.62], [1.53, 4.04, 20.54], [3.89, 5.45, 20.47]], "largest_force_eV_per_A": 0.04}, "run_times": ["structure search with the learned potential PET-MAD and D3 (48 atoms): 159 s on 16 vCPUs (AMD EPYC).", "r²SCAN+rVV10 relaxation of a slab in our DFT code, 3 runs (24 to 48 atoms): 59 to 765 s each on 16 vCPUs (AMD EPYC).", "r²SCAN+rVV10 single point of a slab in our DFT code, 3 runs (24 to 48 atoms): 31 to 379 s each on 16 vCPUs (AMD EPYC)."]}